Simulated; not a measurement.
{"property": "core-level binding energies and their shifts (XPS)", "surface": "amorphous SiO₂ with 4.1 Si–CH₃ per nm²", "species": "Zr(NEtMe)4 (tetrakis(ethylmethylamido)zirconium), adsorbed whole. No atom of it is within bonding distance of the surface, and it has no ordinary hydrogen bond.", "structure_from": "r²SCAN+rVV10 in our DFT code relaxed it, after a search with a learned potential. It's the lowest structure found in which the adsorbate stays whole, and its reactions, which may lead lower, weren't searched for. In that functional it lies at -0.87 eV from the clean slab and the free adsorbate.", "series": ["Core levels after adsorption of compounds of Zr on amorphous SiO₂ with 4.1 Si–CH₃ per nm², changing the ligands", "Core levels after adsorption of Zr(NEtMe)4 on the metals, nitrides and oxides that meet in selective deposition, changing the surface", "Core levels after adsorption of Zr(NEtMe)4 on amorphous SiO₂, changing how the surface is ended"], "slab": "The slab was cut from a glass that the learned potential PET-MAD-S 1.6 quenched from the melt, and that r²SCAN+rVV10 relaxed to zero stress. Its lower part is held, and the cut bonds there are capped with H or OH. That potential chose which silanols to condense, and annealed the top, and r²SCAN+rVV10 then chose among several forms. CH₃ took the place of every silanol's OH, and one Si bears two. Here its cell has 54 O, 29 Si, 56 H, 18 C, Zr and 4 N in all, on 1.45 nm², which makes 0.69 of the added species per nm². This is one patch of 1.5 nm² of one glass, whose sites differ from each other and from other patches'. It has strained small rings, and hollows about 5 Å deep. Its CH₃ are crowded, so taking one off can also release strain.", "definition": "A binding energy is the energy that takes one electron out of that atom's core shell, with the other electrons relaxed and the nuclei held, as in the main line of an X-ray photoelectron spectrum (XPS). It counts from the clean face's vacuum level, with the substrate's own lines held where they are on the clean face, as spectra are aligned in practice. A measured spectrum counts from the sample's Fermi level, and so lies several eV lower, so it's the distances between the lines here, the substrate's included, that compare with one. A shift is this line less the other, so that a positive one is a higher binding energy. Its initial-state part is the change in the depth of the shell's Kohn–Sham level without a hole, and its final-state part is the rest, which is negative where the hole is better screened. Satellites, multiplets and vibrations are left out.", "method": "Plane-wave PAW DFT in VASP 6.6.1, in r²SCAN, HSE06 and PBEsol, all on that one structure, with a cutoff of 450 eV, real-space projectors, Gaussian smearing of 0.05 eV, the Γ point, and the Coulomb kernel cut off across the vacuum. The PAW files are O, Si_GW, H, C, Zr_sv and N_GW. Each energy is the difference of two self-consistent total energies, with and without the hole (ΔSCF). The hole is spherical and has no spin, and the rest of the core is frozen. The runs have no spin. The electron leaves the slab. Our own classical correction turns the thin slab, with a hole in every cell, into a thick solid with one hole. It treats the hole as a charge in a layered dielectric (after Komsa and Pasquarello, Phys. Rev. Lett. 110, 095505, 2013), whose permittivity is the slab's own answer to a field in r²SCAN. With a hole the bands' fillings are held, with few or no empty bands, so VASP's warnings of too few bands and of their order are expected. The energy is minimised until a step gains under 3 meV, or for at most 16 steps (twice, if those still gain over 30), in PBEsol from the ground state's orbitals, and then in each other functional from the last one's. That aims at the state which grows out of the ground state, though where the hole pulls an empty level down, electrons can drift into it. Charges are Bader's, from critic2, and count the hole's own. They're only a rough guide to a shift, since a hole makes its atom's basin swell, and the border between two atoms of one element moves easily. So a species' gain of Bader electrons overstates what the hole draws from the slab, most of all where its atom is bonded to the surface. A bond here is a distance within about 0.4 Å of the sum of two covalent radii.", "scale": "The calculation gives only differences, so each functional is made to match one measured line of each element, which no shift depends on: Zr 3d5/2 at 178.8 eV from the Fermi level in zirconium (as given by the X-Ray Data Booklet), with HSE06 made to match r²SCAN on ZrCl4 gas instead; N 1s at 405.52 eV in NH3 gas (as given by Jana and Herbert, 2023); C 1s at 290.84 eV in CH4 gas (as given by Wang and Chong, 2025); O 1s at 539.9 eV in H2O gas (as given by Ozaki et al., 2016); Si 2p3/2 at 107.1 eV in SiH4 gas (our estimate from the 107.3 eV that Ozaki et al., 2016 give for Si 2p, which we take for the doublet's centre). ", "known_errors": "Our lab check was on OH, water and small molecules on oxides, half of them on TiO₂. r²SCAN missed 14 measured shifts between two lines of one element in one sample by 0.30 eV on average, or 11% of their mean size (HSE06 by 0.31 eV and PBEsol by 0.29 eV), and by 1.1 at most, and had the right sign in 14 of the 14 of 0.2 eV or more. It missed 4 distances between lines of unlike elements by 0.34 eV on average, or 0.16% (HSE06 by 0.26 eV and PBEsol by 0.53 eV), and by 0.5 at most. That met our own marks. It had no case like this one, with such a species on this sort of substrate, so these values' errors may be larger. A transition metal's own line in a compound is less sure: r²SCAN missed 6 measured shifts of Ti, Cr, Fe and Co between gases by 0.45 eV on average, or 18% (HSE06 by 0.30 eV). The scale of Zr is set in a metallic crystal, and carries over to other materials less well. On such scales r²SCAN's binding energies of gases were off from measurements by -0.1 to +0.1 eV for Sn, -1.2 to -0.3 eV for Ti, -1.1 to -0.3 eV for Cr, +0.3 to +0.4 eV for Fe and +0.2 to +0.9 eV for Co (at most 0.3%), and no other element was tested. A distance between such a line and another element's has that error too, and shifts between like compounds should be surer. On the molecules by which we chose the PAW files, r²SCAN's shifts differed on average from those of all-electron PySCF, whose whole core relaxes, by 0.05 eV for Zr (2%; 4 molecules; 0.05 eV in the final-state part alone), 0.04 eV for N (1%; 8 molecules; 0.02 eV in the final-state part alone), 0.05 eV for C (1%; 10 molecules; 0.03 eV in the final-state part alone), 0.03 eV for O (2%; 8 molecules; 0.05 eV in the final-state part alone) and 0.18 eV for Si (7%; 6 molecules; 0.11 eV in the final-state part alone). In tests on a few insulators and semiconductors, a line moved by 0.03 eV on average and 0.16 at most with the holes twice as far apart, at the same coverage (21 holes, in PBEsol); by 0.03 eV on average and 0.10 at most with a thicker slab (9 holes, in PBEsol); by 0.01 eV on average and 0.08 at most with a finer k-mesh (15 holes, in PBEsol); by 0.03 eV on average and 0.13 at most with a cutoff of 600 eV and exact projectors (9 holes, in r²SCAN). Between our thin slabs of one compound, the distance of the substrate's own lines from each other varies by up to about 0.4 eV (0.7 in SrTiO₃). No shift of a surface species from a free molecule was checked against measurements, and such a one also has the error of the face's vacuum level. The lines are for this coverage, and include the field of the species in the other cells. In three PBEsol tests outside metals, a quarter of the coverage moved a line by 0.14 to 0.37 eV, or 14 to 27% of the species' change to the vacuum level. A line also depends on its structure: bonds 0.02 Å shorter moved one molecule's Hf 4f by 0.22 eV.", "substrate": {"about": "Its own lines are of a hole on one atom near the clean slab's middle, which is only 5 Å under its outermost atoms, moved by their initial-state shifts to the mean of that element's atoms there.", "binding_energy_eV": {"Si 2p3/2": {"r²SCAN": 108.09, "HSE06": 108.1, "PBEsol": 107.83}, "O 1s": {"r²SCAN": 537.34, "HSE06": 537.28, "PBEsol": 537.31}}, "standard_deviation_of_those_atoms'_levels_in_r²SCAN_eV": {"Si": 0.22, "O": 0.18}, "electronic_permittivity_in_the_slab's_middle_in_r²SCAN": 2.3, "change_of_the_vacuum_level_from_the_clean_face's_in_r²SCAN_eV": 0.1}, "lines": [{"line": "Zr 3d5/2", "atom": "Zr1", "which_is": "Zr in Zr(NEtMe)4 (which has no bond to the surface), bonded to 4 N", "atoms_like_it_with_itself": 1, "bond_lengths_ang": {"N": [2.05, 2.07, 2.07, 2.08]}, "height_over_the_clean_face's_outermost_heavy_atom_ang": 2.1, "binding_energy_eV": {"r²SCAN": 184.51, "HSE06": 184.51, "PBEsol": 184.19}, "shifts": [{"from": "free Zr(NEtMe)4's Zr bonded to 4 N", "eV": {"r²SCAN": -0.64, "HSE06": -0.64, "PBEsol": -0.68}, "initial-state_part_in_r²SCAN_eV": -0.08, "final-state_part_in_r²SCAN_eV": -0.56}], "in_r²SCAN": {"bader_charge_without_and_with_the_hole_e": [2.33, 2.23], "species'_gain_of_bader_electrons_with_the_hole": 0.05, "correction_for_the_hole's_images_already_included_eV": 2.6}}, {"line": "N 1s", "atom": "N2", "which_is": "N in Zr(NEtMe)4 (which has no bond to the surface), bonded to 2 C and Zr", "atoms_like_it_with_itself": 4, "bond_lengths_ang": {"C": [1.45, 1.45], "Zr": [2.07]}, "height_over_the_clean_face's_outermost_heavy_atom_ang": 0.4, "binding_energy_eV": {"r²SCAN": 401.8, "HSE06": 401.82, "PBEsol": 401.93}, "shifts": [{"from": "free Zr(NEtMe)4's N bonded to 2 C and Zr", "eV": {"r²SCAN": -0.85, "HSE06": -0.85, "PBEsol": -0.9}, "initial-state_part_in_r²SCAN_eV": -0.16, "final-state_part_in_r²SCAN_eV": -0.69}], "in_r²SCAN": {"bader_charge_without_and_with_the_hole_e": [-1.31, -1.21], "species'_gain_of_bader_electrons_with_the_hole": 0.06, "range_of_the_like_atoms'_initial-state_shifts_from_this_one_eV": [-0.13, 0.24], "correction_for_the_hole's_images_already_included_eV": 2.51}}, {"line": "C 1s", "atom": "C3", "which_is": "C in Zr(NEtMe)4 (which has no bond to the surface), bonded to 2 H, N and C", "atoms_like_it_with_itself": 4, "bond_lengths_ang": {"H": [1.1, 1.1], "N": [1.45], "C": [1.53]}, "height_over_the_clean_face's_outermost_heavy_atom_ang": 2.9, "binding_energy_eV": {"r²SCAN": 290.02, "HSE06": 290.06, "PBEsol": 290.0}, "shifts": [{"from": "free Zr(NEtMe)4's C bonded to 2 H, N and C", "eV": {"r²SCAN": -0.76, "HSE06": -0.76, "PBEsol": -0.79}, "initial-state_part_in_r²SCAN_eV": -0.14, "final-state_part_in_r²SCAN_eV": -0.62}], "in_r²SCAN": {"bader_charge_without_and_with_the_hole_e": [0.46, -0.71], "species'_gain_of_bader_electrons_with_the_hole": 0.05, "range_of_the_like_atoms'_initial-state_shifts_from_this_one_eV": [-0.03, 0.08], "correction_for_the_hole's_images_already_included_eV": 2.65}}, {"line": "C 1s", "atom": "C4", "which_is": "C in Zr(NEtMe)4 (which has no bond to the surface), bonded to 3 H and N", "atoms_like_it_with_itself": 4, "bond_lengths_ang": {"H": [1.09, 1.1, 1.1], "N": [1.45]}, "height_over_the_clean_face's_outermost_heavy_atom_ang": 3.6, "binding_energy_eV": {"r²SCAN": 290.06, "HSE06": 290.09, "PBEsol": 290.0}, "shifts": [{"from": "free Zr(NEtMe)4's C bonded to 3 H and N (the mean of 4 such atoms, at 290.77 eV in r²SCAN, which lie from 290.72 to 290.89)", "eV": {"r²SCAN": -0.71, "HSE06": -0.71, "PBEsol": -0.74}, "initial-state_part_in_r²SCAN_eV": -0.25, "final-state_part_in_r²SCAN_eV": -0.46}], "in_r²SCAN": {"bader_charge_without_and_with_the_hole_e": [0.35, -0.76], "species'_gain_of_bader_electrons_with_the_hole": 0.04, "range_of_the_like_atoms'_initial-state_shifts_from_this_one_eV": [-0.01, 0.24], "correction_for_the_hole's_images_already_included_eV": 2.69}}, {"line": "C 1s", "atom": "C5", "which_is": "C in Zr(NEtMe)4 (which has no bond to the surface), bonded to 3 H and C", "atoms_like_it_with_itself": 4, "bond_lengths_ang": {"H": [1.09, 1.09, 1.09], "C": [1.53]}, "height_over_the_clean_face's_outermost_heavy_atom_ang": 1.9, "binding_energy_eV": {"r²SCAN": 289.24, "HSE06": 289.26, "PBEsol": 289.23}, "shifts": [{"from": "free Zr(NEtMe)4's C bonded to 3 H and C", "eV": {"r²SCAN": -0.85, "HSE06": -0.84, "PBEsol": -0.86}, "initial-state_part_in_r²SCAN_eV": -0.23, "final-state_part_in_r²SCAN_eV": -0.62}], "in_r²SCAN": {"bader_charge_without_and_with_the_hole_e": [0.08, -1.08], "species'_gain_of_bader_electrons_with_the_hole": 0.04, "range_of_the_like_atoms'_initial-state_shifts_from_this_one_eV": [-0.15, 0.18], "correction_for_the_hole's_images_already_included_eV": 2.57}}], "agreement_of_the_functionals": {"shifts_whose_sign_they_agree_on": 5, "shifts_whose_sign_they_disagree_on": 0, "their_mean_span": "0.03 eV, or 5% of the shifts' mean size"}, "clean_face's_top_atoms'_binding_energies_in_r²SCAN_eV": ["C bonded to 3 H and Si, 0.7 Å deep: 289.31"], "structure": {"about": "In Å, with z along the outward normal. The atoms with lines are numbered, and the rest of the species and the slab's nearest atoms follow.", "cell_ang": [[12.048, 0.0, 0.0], [-0.184, 12.041, 0.0], [0.0, 0.0, 27.0]], "atoms": ["Zr1 0.00 0.00 0.00", "N2 -0.24 -1.14 -1.71", "C3 2.99 0.60 0.77", "C4 2.21 -1.58 1.49", "C5 -1.49 4.08 -0.14", "C 0.78 -0.92 -3.99", "C -0.45 -0.75 -3.09", "C 0.08 -2.55 -1.55", "H 1.63 -0.40 -3.55", "H 1.05 -1.97 -4.11", "H 0.60 -0.50 -4.98", "H -1.29 -1.32 -3.52", "H -0.75 0.31 -3.11", "H 0.17 -2.80 -0.49", "H -0.72 -3.19 -1.97", "H 1.02 -2.84 -2.04", "C -0.49 3.13 0.52", "N -0.07 2.02 -0.31", "C 0.68 2.41 -1.49", "H -2.39 3.55 -0.45", "H -1.06 4.56 -1.03", "H -1.77 4.87 0.55", "H 0.39 3.71 0.83", "H -0.94 2.73 1.43", "H 0.07 2.92 -2.25", "H 1.10 1.52 -1.99", "H 1.52 3.07 -1.24", "C -3.01 -1.91 0.43", "C -2.46 -1.35 1.72", "N -1.30 -0.51 1.52", "C -0.88 0.11 2.77", "H -2.28 -2.54 -0.08", "H -3.28 -1.11 -0.25", "H -3.90 -2.52 0.62", "H -3.25 -0.77 2.23", "H -2.21 -2.18 2.41", "H 0.02 0.72 2.62", "H -0.63 -0.65 3.53", "H -1.66 0.76 3.19", "C 3.18 1.33 2.10", "N 1.90 -0.36 0.77", "H 4.03 2.02 2.04", "H 3.36 0.64 2.92", "H 2.29 1.92 2.34", "H 3.93 0.09 0.50", "H 2.81 1.34 -0.01", "H 2.46 -1.41 2.54", "H 3.06 -2.11 1.03", "H 1.35 -2.26 1.48", "H 3.17 1.07 -3.02", "H 4.21 1.76 -1.76", "H -2.82 -3.61 -2.81", "H 2.97 -1.26 -1.85", "H -3.96 -2.45 -2.12", "H -2.40 1.56 -1.85", "O -1.75 12.40 -5.89", "H -3.26 0.20 -2.60", "H 4.29 -2.26 -1.25", "O 3.03 -3.59 -3.59", "H 4.63 -0.67 -1.91", "H 3.48 2.80 -2.99", "H -4.06 1.21 -1.39", "O -0.94 5.34 -3.67", "O -1.25 2.95 -4.73", "O -3.16 3.82 -3.16", "O 3.86 -1.53 -4.98", "O -1.43 9.75 -6.33", "C -3.37 1.22 -2.23", "H -4.15 -4.17 -1.79", "C 3.93 1.82 -2.82", "C 4.01 -1.55 -2.03", "C -3.87 -3.45 -2.55", "O -0.41 7.43 -5.29"]}, "run_times": ["the ground state of a slab in VASP, in PBEsol and then r²SCAN and then HSE06, with its answer to a field (162 atoms): 1,670 s on 16 vCPUs (AMD EPYC).", "a core hole of a slab in VASP, in PBEsol and then r²SCAN and then HSE06, 5 runs (162 atoms): 703 to 935 s each on 16 vCPUs (AMD EPYC, Intel Xeon)."]}